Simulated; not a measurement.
{"formula": "TaNb14Ge", "space_group": "P4/mmm", "property": "orbital make-up of the electronic states", "method": {"name": "r²SCAN, with Löwdin's projections of the states", "program": "our DFT code", "known_error": "In our tests on 61 crystals, our DFT code and VASP agreed within 0.05 eV on a centre and 1 point on a share nine times in ten, but another choice of orbitals often changes a share by 10 to 60% of itself, and typically moves a centre by 0.1 eV, or by 0.3 for an early metal's d and 0.7 for a metal's p."}, "notes": ["Our DFT code projects the states on free atoms' orbitals, made orthogonal by Löwdin's method, and our own script averages over energy, so counts and shares are approximate.", "A shell's centre is the mean energy of the middle 80% of its filled states, over all its element's atoms, and its marks are the means around their 10% and 90% points. Its count includes its share of the bonds, so a formally empty shell has one too.", "Energies are from the Fermi level, and states are counted down to −17 eV. A shell may have gaps between its marks, so its centre is a mean and needn't be a level. Weight in a distant band can pull a mark far out, and the centre too.", "Densities of states are of both spins, and are converged to about 5%, except beside narrow peaks and in dips. Those at the Fermi level are averaged over about 0.1 eV, so beside a steep edge they take in its tail.", "The rest of the states lies in shells that aren't named, such as most elements' outer s, or in no orbital, as between the atoms. Most metals' empty p shells aren't projected on, so their neighbours' counts and shares take in part of that weight.", "These states are calculated without spin–orbit coupling, which would split Ta 5d."], "structure": {"cell": {"a": 6.586, "c": 6.594}, "sites": [["Ta", "1a", 0, 0, 0], ["Nb", "1b", 0, 0, 0.5], ["Nb", "1d", 0.5, 0.5, 0.5], ["Nb", "2e", 0, 0.5, 0.5], ["Nb", "2f", 0, 0.5, 0], ["Nb", "8r", 0.2492, 0.2492, 0.2516], ["Ge", "1c", 0.5, 0.5, 0]], "relaxed_in": "r²SCAN", "starting_structure": "a calculated one from the Alexandria database"}, "values": {"filled_shells": {"Ta 5d": {"electrons_per_atom": 3.9, "centre_eV": -1.75, "lower_mark_eV": -3.3, "upper_mark_eV": -0.4}, "Nb 4d": {"electrons_per_atom": 4.2, "centre_eV": -1.73, "lower_mark_eV": -3.5, "upper_mark_eV": -0.3}, "Ge 4s": {"electrons_per_atom": 1.3, "centre_eV": -9.35, "lower_mark_eV": -9.5, "upper_mark_eV": -6.1}, "Ge 4p": {"electrons_per_atom": 2.9, "centre_eV": -3.38, "lower_mark_eV": -4.7, "upper_mark_eV": -1.1}}, "states_at_the_fermi_level_per_eV_per_atom": 1.2, "mean_states_per_eV_per_atom_in_ranges_from_the_fermi_level": {"−1.5 to 0 eV": 1.34, "−0.3 to 0 eV": 1.43, "0 to 0.3 eV": 0.94, "0 to 1.5 eV": 0.66}, "shares_at_the_fermi_level_percent": {"Nb 4d": 79, "Ta 5d": 5, "Ge 4p": 2, "Ge 4s": 1, "the rest": 13}, "states_at_the_fermi_level_per_eV_per_atom_of_its_element": {"Ta 5d": 0.92, "Nb 4d": 1.09, "Ge 4s": 0.13, "Ge 4p": 0.34}}, "ground_state": {"method": "r²SCAN", "program": "our DFT code", "energy_above_hull_meV_per_atom": 47, "magnetic_order": "none"}, "notes_on_the_results": {"notes": ["Within 1.5 eV of the Fermi level the density of states, per eV and atom and averaged over about 0.1 eV, is highest (1.81) at −1.45 eV. It stays above half of that from −1.83 to +0.18 eV, which reaches beyond those 1.5 eV. Within 1.5 eV of the Fermi level it is lowest (0.38) at +1.15 eV."]}, "run_times": {"this_property": ["Our DFT code, r²SCAN single point with density of states (16 atoms, 6×6×6 k-mesh, 10×10×10 k-mesh for the density of states): 35 s on 16 vCPUs (AMD EPYC)."]}}